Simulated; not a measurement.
{"formula": "Co(VO)2(PO4)2", "space_group": "P2_1/c", "property": "surface energy and band edges", "of": {"face": "(1 0 -1)", "termination": "V, with 2 O at 0.12 Å beneath it as cut"}, "method": {"name": "r²SCAN+U (U = 2.3 eV on Co and 1 eV on V) on a slab", "program": "dft", "known_error": "Magnets with a gap are untested, and on ten faces of other crystals ionisation energies were on average 0.8 eV too low in r²SCAN and 0.4 eV off in HSE06, and up to 1.7 and 1.1 too low. No slab in those tests had a U."}, "notes": ["The slab was started in the crystal's magnetic order, and no other was tried at the face.", "The band edges are the crystal's own, and leave out the face's states in the gap.", "The moments are sizes, for each element's outermost atoms, however deep those lie. Each is within a sphere whose radius is about 0.4 of its atom's shortest bond, so a change in that bond at the face changes the value by that alone.", "The cut breaks 11.2 V–O (1.91 to 2.27 Å) and 3.7 Co–O (2.09 Å) bonds per nm², for the two new faces together.", "The slab is bare and stoichiometric. A learned potential (PET-OMat) chose its cut and starting positions, from which r²SCAN+U relaxed it, with its middle held. A reconstruction may have been missed.", "The remaining notes are on the crystal's structure and ground state.", "In our tests on oxides, the gap in r²SCAN with a U missed measured ones by 0.5 eV on average, and was about as often too wide as too narrow.", "r²SCAN+U can choose the wrong magnetic order, or give one to a crystal that really has none."], "caution": "Some of these results are doubtful; see the notes after them.", "structure": {"cell": {"a": 7.289, "b": 7.304, "c": 7.356, "beta": 119.97}, "sites": [["Co", "2a", 0, 0, 0], ["V", "4e", 0.2623, 0.2228, 0.4611], ["P", "4e", 0.252, 0.6234, 0.249], ["O", "4e", 0.0538, 0.7489, 0.1452], ["O", "4e", 0.2274, 0.0027, 0.9058], ["O", "4e", 0.2358, 0.1609, 0.2328], ["O", "4e", 0.2658, 0.5083, 0.0849], ["O", "4e", 0.4406, 0.7512, 0.3601]], "relaxed_in": "r²SCAN+U (U = 2.3 eV on Co and 1 eV on V)", "starting_structure": "a calculated one from the Materials Project", "slab": {"atoms": 180, "thickness_A": 19.0, "surface_cell": {"a": 7.3, "b": 14.65, "gamma": 90.0}}}, "values": {"surface_energy_J_per_m2": 1.18, "ionisation_energy_eV": 5.99, "electron_affinity_eV": 4.23, "gap_at_face_eV": 1.38, "empty_surface_states_below_conduction_bottom_eV": 0.38, "tensile_surface_stress_averaged_over_directions_N_per_m": -0.3, "outer_atoms_move_out_from_slab_middle_A": {"V": -0.19}, "moment_within_spheres_of_topmost_atoms_μB": {"V": 0.66, "Co": 2.51}, "their_moment_within_spheres_in_the_crystal_μB": {"V": 0.75, "Co": 2.6}}, "ground_state": {"method": "r²SCAN+U", "program": "dft", "energy_above_hull_meV_per_atom": 0, "magnetic_order": "antiferromagnetic"}, "notes_on_the_results": {"notes": ["A calculation of the band edges in HSE06 failed.", "In the slab's middle, the orbitals that have a U started from the crystal's own filling. Near its faces they went on from a thinner slab's, which had started from that too. The free atoms were slightly shaken. Some or all of the outer Co and V ions ended in another filling than the crystal's. The outer ions' other fillings weren't searched, and one may lie lower."]}, "run_times": {"this_property": ["The learned potential PET-OMat, first guess at the structure, which DFT may not use (60 atoms): 10 s on 4 vCPUs (AMD EPYC).", "The learned potential PET-OMat, screening and relaxations of candidate slabs, 7 runs: from 8 s (at most 96 atoms) to 35 min (at most 200 atoms, 10 faces) on 16 vCPUs (AMD EPYC), summing to 57 min.", "r²SCAN+U single point, 19 runs (spin-polarised): from 24 s (60 atoms, 4 k-points, cell with vacuum) to 11 min (180 atoms, 6 k-points, cell with vacuum) on 16 vCPUs (AMD EPYC), summing to 60 min.", "r²SCAN+U single point (120 atoms, 64 k-points, spin-polarised, cell with vacuum): 22 min on 32 vCPUs (AMD EPYC).", "r²SCAN+U relaxation in a fixed cell, 11 runs (spin-polarised): from 1.9 min (60 atoms, 24 k-points, 6 steps) to 24 min (120 atoms, 6 k-points, cell with vacuum, 14 steps) on 16 vCPUs (AMD EPYC), summing to 2.3 h.", "r²SCAN+U single point with band energies, 4 runs (spin-polarised): from 22 s (60 atoms, 12 k-points, bands at 1 k-point) to 14 min (180 atoms, 6 k-points, bands at 17 k-points, cell with vacuum) on 16 vCPUs (AMD EPYC), summing to 33 min.", "HSE06 single point with band energies (60 atoms, 12 k-points, bands at 4 k-points, spin-polarised): 2.6 min on 32 vCPUs (AMD EPYC).", "HSE06 single point, with its SCF unconverged, 3 runs (120 atoms, 2 k-points, spin-polarised, cell with vacuum): 19 to 35 min each on 32 vCPUs (AMD EPYC), summing to 76 min.", "HSE06 single point (120 atoms, 2 k-points, spin-polarised, cell with vacuum): 4.8 h on 32 vCPUs (AMD EPYC).", "HSE06 single point (60 atoms, 4 k-points, spin-polarised, cell with vacuum): 3.1 h on 16 vCPUs (AMD EPYC).", "Together these used 334 vCPU-hours.", "These runs were for 6 cuts of its faces together."]}}